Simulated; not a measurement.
{"formula": "Sr2Zn4AlSn3", "space_group": "P-4m2", "property": "optical response and colour of a metal", "method": {"name": "r²SCAN", "program": "dft", "known_error": "In our tests on 21 metals, its reflectance near 633 nm missed the measured one by 4 percentage points in the median, but by 19 to 28 in copper, TiN and AuAl₂, and in an earlier test by 38 in VN."}, "notes": ["The spectrum is that of independent particles, without local fields or spin–orbit coupling. The free electrons' damping isn't calculated, but taken as 0.1 eV. The transitions between bands are smeared by 0.1 eV, and their lifetimes, which would smooth peaks and dips, are left out.", "A reflectance is a flat surface's at normal incidence, and the colour is that of its mirror reflection in daylight. They and ε are means over polarisations. The film is free-standing and has that mean ε, and the sunlight is AM1.5G. The sphere is far smaller than the wavelength, and a value for a range is a mean over photon energy.", "The lowest plasmon is taken as the first energy at which ε₁ rises through zero with an ε₂ under 2, or under 5 if that zero is sharp. The strongest peak of energy loss can lie far higher. Over 8 eV ε₁ often grazes zero, so the plasmon can be many eV wide, and another zero could have counted. Its energy hasn't been tested against measurement."], "values": {"unscreened_plasma_energy_of_free_electrons_eV": 4.33, "least_unscreened_plasma_energy_over_polarisations_eV": 1.7, "polarisation_of_plasmon_and_onset": "across c", "lowest_plasmon_eV": 12.35, "interband_onset_eV": null, "reflectance_percent": {"450 nm": 58, "550 nm": 57, "633 nm": 52, "650 nm": 52}, "permittivity_at_633_nm": {"ε1": 11, "ε2": 25}, "interband_ε2": {"0.5 eV": 33, "0.75 eV": 19, "1 eV": 13, "1.25 eV": 10, "1.5 eV": 14, "2 eV": 25, "3 eV": 21, "5 eV": 4.9}, "colour_CIELAB": {"L*": 80, "a*": -3, "b*": -3, "C*": 4}, "sunlight_absorbed_by_an_opaque_piece_percent": 43, "daylight_through_a_10_nm_film_percent": 16, "width_of_hyperbolic_range_eV": 0.15, "absorption_of_a_small_sphere_in_water_um2_per_um3": {"400 to 700 nm": 10, "700 to 1350 nm": 6.5}, "mean_interband_ε2_from_800_to_2500_nm": 16}, "structure": {"cell": {"a": 4.506, "c": 11.42}, "sites": [["Sr", "2g", 0, 0.5, 0.2486], ["Zn", "1a", 0, 0, 0], ["Zn", "1b", 0.5, 0.5, 0], ["Zn", "2g", 0, 0.5, 0.6335], ["Al", "1c", 0.5, 0.5, 0.5], ["Sn", "1d", 0, 0, 0.5], ["Sn", "2g", 0, 0.5, 0.8648]], "relaxed_in": "r²SCAN", "starting_structure": "a calculated one from the Alexandria database"}, "ground_state": {"method": "r²SCAN", "program": "dft", "energy_above_hull_meV_per_atom": 11, "magnetic_order": "none"}, "notes_on_the_results": {"notes": ["The free electrons' plasma energy is 4.33 eV (5.2 across c and 1.7 along c). The plasmon is given for light polarised across c, where the crystal conducts best. That polarisation's ε₁ first rises through zero at 1.38 eV, but with an ε₂ of 9.6 that is too damped to count as a plasmon. The lowest zero that is sharp, or has little loss, is the plasmon at 12.35 eV.", "Up to 8 eV, the mean ε₂ of the transitions between bands has a local peak of 29 at 2.3 eV. For light polarised across c, the ε₂ of the transitions between bands is already over 1 at 0.3 eV, the lowest energy that is looked at, so no onset is given. A clear window, in which it stays under 1 just above the plasmon, is looked for only where the plasmon lies under 5 eV.", "At 633 nm, depending on the polarisation, it reflects 49% across c and 58% along c, a contrast of 9 points.", "Between 0.5 and 5 eV, a small sphere of it in water absorbs with its most prominent peak at 1.32 eV, where its cross-section for each volume is 10 μm² per μm³ and ε is −2.6 + 9.5i for the polarisation that absorbs most. By 5 eV that cross-section has risen further, to 90. The sphere's plasmon needs ε₁ near −3.5 and a small ε₂.", "From 0.96 eV to 1.11 eV the crystal is hyperbolic: ε₁ is negative for one polarisation and positive for another, and in both larger in size than ε₂. The loss matters least at 1.02 eV, where ε is −17 + 15i across c and 17 + 15i along c. Its lower end is set by the positive ε₁, and just beyond it ε is 15 + 16i along c. Its upper end is set by the negative ε₁, and just beyond it ε is −13 + 13i across c."]}, "run_times": {"this_property": ["r²SCAN single point with independent-particle optics (10 atoms, 256 k-points, 128-point k-mesh for the optics, 133 bands, k·p interpolation between the k-points): 2.0 min on 4 vCPUs (AMD EPYC)."]}}